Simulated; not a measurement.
{"material": "amorphous Ga₅₁Si₂₉W₂₀ oxide", "nominal_atomic_percent": {"Ga": 17.32, "O": 66.04, "Si": 9.85, "W": 6.79}, "how_its_cells_were_made": "The learned potential PET-MAD-S 1.6 cooled 6 melts of about 102 atoms (starting temperature 3600 to 4300 K) at 80 to 94 K/ps, with its pressure corrected to DFT's, to 45% of their starting temperature, and then to 300 K in a few ps. VASP, in r²SCAN+rVV10 without spin, then relaxed each glass's atoms and volume at 0 K. Springs kept the hot anions from pairing. So fast a quench leaves more disorder than a real glass has, and the composition may really crystallise or unmix.", "cell": "Number 2 of 6. One cell's values scatter about the glass's.", "atoms_in_the_cell": {"Ga": 18, "O": 68, "Si": 10, "W": 7}, "structure": {"method": "A learned potential's quench, last relaxed in r²SCAN+rVV10 by our DFT code.", "cubic_cell_side_angstrom": 11.577, "positions_angstrom": {"Ga": [[4.41, 2.02, 2.82], [8.84, 4.25, 9.18], [4.39, 4.42, 11.18], [7.09, 3.36, 1.41], [2.34, 10.39, 6.7], [10.39, 4.44, 0.53], [2.52, 1.82, 0.57], [2.04, 4.32, 1.37], [6.62, 6.97, 10.09], [4.3, 7.7, 4.97], [9.05, 1.18, 9.59], [4.45, 3.64, 7.62], [5.47, 5.13, 2.85], [6.16, 2.56, 10.04], [9.61, 8.84, 5.55], [0.01, 5.49, 9.55], [1.44, 10.46, 0.92], [3.22, 6.85, 2.26]], "O": [[5.55, 10.37, 8.47], [0.53, 3.23, 6.98], [0.02, 6.51, 11.0], [2.71, 3.56, 11.32], [8.08, 8.58, 4.67], [7.35, 1.48, 1.42], [8.99, 10.01, 2.63], [4.13, 7.95, 1.06], [8.34, 6.47, 6.68], [2.91, 9.82, 8.29], [7.08, 8.16, 8.66], [7.13, 10.5, 6.34], [9.24, 5.82, 0.53], [3.05, 10.34, 1.8], [4.15, 9.12, 3.87], [9.44, 0.84, 11.3], [5.73, 7.43, 6.09], [7.0, 5.34, 1.79], [4.38, 1.87, 7.23], [0.28, 0.71, 4.02], [9.82, 0.97, 2.35], [6.75, 5.33, 4.46], [3.08, 4.37, 6.74], [4.58, 8.68, 10.07], [0.84, 0.11, 6.75], [1.81, 7.38, 3.69], [6.12, 3.73, 11.46], [4.61, 2.08, 4.63], [10.39, 1.99, 5.9], [9.04, 3.19, 1.05], [10.59, 6.5, 8.28], [7.16, 7.45, 0.12], [1.25, 9.24, 5.84], [0.94, 5.71, 6.07], [4.99, 0.13, 3.04], [10.95, 7.67, 5.27], [1.04, 8.84, 0.28], [5.51, 10.51, 0.68], [1.45, 5.01, 8.65], [9.45, 8.27, 9.97], [8.24, 11.26, 8.8], [5.71, 3.33, 2.67], [3.95, 5.15, 1.46], [10.19, 10.51, 4.91], [8.43, 7.48, 2.38], [2.25, 2.06, 5.47], [6.44, 9.22, 2.69], [3.54, 11.38, 5.8], [10.39, 4.22, 10.19], [2.94, 7.4, 6.13], [5.98, 4.72, 7.15], [6.17, 0.81, 10.4], [1.66, 6.35, 1.39], [1.31, 0.54, 0.28], [0.29, 3.91, 1.36], [4.95, 6.23, 10.55], [3.86, 11.19, 10.35], [7.9, 2.7, 9.42], [4.76, 3.58, 9.41], [2.7, 2.65, 2.28], [9.08, 8.98, 7.37], [4.37, 6.38, 3.65], [9.51, 4.05, 7.49], [0.15, 10.23, 2.37], [10.41, 1.73, 8.52], [4.33, 1.35, 0.7], [2.54, 7.08, 10.65], [8.02, 5.92, 9.29]], "Si": [[1.25, 7.28, 0.07], [8.91, 1.54, 1.07], [7.92, 8.81, 3.09], [10.49, 2.81, 7.34], [3.82, 1.39, 5.8], [7.98, 6.52, 1.16], [4.03, 7.53, 11.06], [4.14, 10.03, 9.27], [5.04, 0.2, 11.36], [1.55, 4.61, 7.11]], "W": [[10.41, 11.03, 3.19], [0.58, 1.41, 5.62], [4.74, 10.1, 2.39], [6.75, 5.95, 6.1], [7.27, 10.03, 7.96], [1.23, 7.45, 5.35], [9.1, 7.44, 8.53]]}}, "density": {"method": "The volume that VASP's r²SCAN+rVV10 gave after the learned potential's quench.", "known_error": "It was 4% from the measured density (root mean square) in 45 oxide glasses and dense films.", "g_per_cm3": 4.19}, "thermal_conductivity": {"method": "Calculated by the harmonic theory of Allen and Feldman, in r²SCAN+rVV10 without spin, by our plane-wave PAW DFT code. That relaxed the cell's atoms again at its volume, to 0.003 eV/Å, and found its force constants by perturbation theory, at 500 eV and Γ. They were interpolated to 4×4×4 wavevectors, with the long-ranged forces of the Born charges. A mode's diffusivity sums its couplings to the others by the heat flux, and we gave that sum's delta function a Gaussian's standard deviation of 1.1 meV, which is four spacings of the lower half of the modes. The modes have Bose–Einstein statistics, and the structure is frozen at every temperature. Anharmonicity, the long free paths of sound waves, any electrons' heat and a film's interfaces are left out.", "known_error": "It usually reads low, and it failed its check on films. For about 55 bulk oxide glasses at room temperature, it gave a median 0.8 of the measured value, and 0.65 to 1.1 for eight in ten. About a quarter of those were measured as diffusivities, which we multiplied by our own heat capacities. For 19 oxide and nitride films the median was 0.8 too, but that range was 0.5 to 1.6, and it predicted the changes between one laboratory's films no better than assuming none. In–Zn and In–Ga–Zn oxides read 0.45 to 0.75, and no oxide of Hf or Zr could be checked. Other temperatures are nearly unchecked, and the cold values can be much lower still, as Si₃N₄'s was at 100 K.", "at_300_k_w_per_m_k": 0.511, "along_x_y_and_z_at_300_k_w_per_m_k": [0.496, 0.558, 0.48], "by_temperature_w_per_m_k": {"100 K": 0.312, "150 K": 0.395, "200 K": 0.447, "250 K": 0.484, "300 K": 0.511, "400 K": 0.549, "500 K": 0.572, "600 K": 0.587}}, "dielectric_response": {"method": "Perturbation theory in r²SCAN+rVV10 by our DFT code, on a shifted 2×2×2 mesh, with the ions' part from the harmonic modes at Γ. One soft mode can dominate that part in a cell.", "known_error": "These weren't themselves checked against measurements. In 356 oxide cells both constants were a median 2% above those of a method in VASP, whose static constant erred by about 25% against measured oxides. That one was 1.6 to 1.8 times too high for five of nine films with much La or Zr, and only 0.4 to 0.6 of the four highest measured constants, those of Nb₂O₅, SrTa₂O₆, LaLuO₃ and a bismuth borate.", "electronic_dielectric_constant": 2.87, "static_dielectric_constant": 6.85, "mean_born_charges_e": {"Ga": 2.94, "O": -1.76, "Si": 3.38, "W": 4.75}}, "run_times": ["r²SCAN+rVV10 relaxation, perturbation theory with a field and Allen–Feldman sums in our DFT code (103 atoms): 626 s on 16 vCPUs (AMD EPYC)."]}